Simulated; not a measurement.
{"formula": "Mg3TaRh4", "space_group": "Pmmm", "property": "plasma frequency and Fermi velocity", "method": {"name": "r²SCAN", "program": "The DFT code and BoltzTraP2 26.3.1", "known_error": "In our tests on 28 metals, its plasma frequencies missed the measured ones by 13% in the median and were mostly too high, most of all in the magnets Fe and FeSn, at 1.7 and 2.6 times the measured."}, "notes": ["BoltzTraP2 interpolated the bands from 748 irreducible k-points. The sums over the Fermi surface are at 300 K, without spin–orbit coupling. The plasma frequency is Drude's, unscreened. All electrons are taken to have one mean free path λ, which isn't calculated. Correlations that make electrons heavier are left out."], "values": {"plasma_frequency_eV": 3.85, "rms_fermi_velocity_1e5_m_per_s": 4.97, "resistivity_times_mean_free_path_1e-16_ohm_m2": 17.9, "lowest_plasma_frequency_eV": 3.4, "highest_plasma_frequency_eV": 4.13, "resistivity_times_mean_free_path_along_best_axis_1e-16_ohm_m2": 15.7, "resistivity_times_mean_free_path_along_worst_axis_1e-16_ohm_m2": 23.4}, "structure": {"cell": {"a": 3.172, "b": 4.398, "c": 8.669}, "sites": [["Mg", "1a", 0, 0, 0], ["Mg", "2r", 0, 0.5, 0.2425], ["Ta", "1c", 0, 0, 0.5], ["Rh", "1f", 0.5, 0.5, 0], ["Rh", "1h", 0.5, 0.5, 0.5], ["Rh", "2s", 0.5, 0, 0.2646]], "relaxed_in": "r²SCAN", "starting_structure": "a calculated one from the Alexandria database"}, "ground_state": {"method": "r²SCAN", "program": "dft", "energy_above_hull_meV_per_atom": 30, "magnetic_order": "none"}, "notes_on_the_results": {"notes": ["The plasma frequency is 4.13 eV along b, 3.96 along c and 3.40 along a, with a root mean square of 3.85. On their own k-mesh, these sums have 0.35 states per eV and atom at the Fermi level.", "The resistivity times λ is 15.7 × 10⁻¹⁶ Ω m² along c, 16.5 along b and 23.4 along a, with a harmonic mean of 17.9.", "The remaining notes are on the crystal's structure and ground state.", "The crystal lies 30 meV per atom above another structure of this formula, one built by analogy with a form of ThMg₃Rh₄, in space group R-3m."]}, "run_times": {"this_property": ["r²SCAN single point with band energies (8 atoms, 378 k-points, bands at 120 k-points): 21 s on 4 vCPUs (AMD EPYC).", "r²SCAN single point with band energies, 4 runs (8 atoms, 378 k-points): from 6 s (bands at 288 k-points) to 12 s (bands at 748 k-points) on 16 vCPUs (AMD EPYC), summing to 41 s.", "BoltzTraP2, band interpolation and Boltzmann transport, 3 runs (8 atoms, 7 bands): from 7 s (288 irreducible k-points) to 10 s (748 irreducible k-points) on 4 vCPUs (AMD EPYC), summing to 25 s.", "Together these used 14 vCPU-minutes."]}}